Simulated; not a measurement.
{"formula": "Cd2Co3O8", "space_group": "P-1", "property": "Bader charges", "method": {"name": "r²SCAN+U (U = 2.3 eV on Co), with Bader's analysis of the density", "program": "our DFT code", "known_error": "In our tests on over 100 crystals, our DFT code's and VASP's mean charges of an element differed by 0.01 e in the median, and by about 0.3 e at most, in perchlorates, where our DFT code's match a calculation with all the electrons."}, "notes": ["Sites are numbered by element in the order of the structure's list, and are given only where an element's atoms differ by 0.05 e or more.", "A Bader charge is not an oxidation state: in a salt it's usually smaller, and in an alloy it also counts how the atoms share the space.", "Our own script averages the atoms' charges, and gives any maximum of the density on a bond between two like atoms of a non-metal or metalloid to those atoms.", "The remaining notes are on the crystal's structure and ground state.", "In our tests on oxides, the gap in r²SCAN with a U missed measured ones by 0.5 eV on average, and was about as often too wide as too narrow.", "r²SCAN+U can choose the wrong magnetic order, or give one to a crystal that really has none.", "With a U, an order of the d orbitals can distort a crystal far more than it really does."], "caution": "The crystal's structure or ground state is in some doubt; see the notes after the results.", "values": {"mean_charges_e": {"Cd": 1.4, "Co": 1.67, "O": -0.98}, "charges_of_unlike_sites_e": {"O1": -1.01, "O2": -0.98, "O3": -0.99, "O4": -0.93}, "mean_basin_volumes_Å3": {"Cd": 14.8, "Co": 6.7, "O": 11.4}}, "structure": {"cell": {"a": 4.875, "b": 5.705, "c": 6.049, "alpha": 62.59, "beta": 72.63, "gamma": 89.78}, "sites": [["Cd", "2i", 0.17, 0.7166, 0.5563], ["Co", "1a", 0, 0, 0], ["Co", "2i", 0.4935, 0.2563, 0.9992], ["O", "2i", 0.1081, 0.6806, 0.1973], ["O", "2i", 0.1123, 0.1238, 0.201], ["O", "2i", 0.407, 0.0914, 0.8053], ["O", "2i", 0.4601, 0.5924, 0.7938]], "relaxed_in": "r²SCAN+U (U = 2.3 eV on Co)", "starting_structure": "a calculated one, made by putting other elements into a structure from the Materials Project or the Crystallography Open Database and relaxing it with the learned potential PET-OMat"}, "ground_state": {"method": "r²SCAN+U", "program": "our DFT code", "energy_above_hull_meV_per_atom": 36, "magnetic_order": "ferrimagnetic", "kind_of_order_is_decided_in_this_method": false}, "notes_on_the_results": {"notes": ["The remaining notes are on the crystal's structure and ground state.", "The crystal's relaxation began in space group C2/m with 13 atoms in the primitive cell, and didn't keep that symmetry.", "The magnetic order is undecided, since the lowest states are too close to rank with confidence."]}, "run_times": {"this_property": ["Our DFT code, r²SCAN+U single point with Bader charges (13 atoms, 288 k-points, spin-polarised): 2.4 min on 16 vCPUs (Intel Xeon)."]}}